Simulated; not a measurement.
{"formula": "La3NbO7", "space_group": "Cmcm", "property": "Seebeck coefficient against doping and temperature", "of": {"carriers": "electrons"}, "method": {"name": "Boltzmann equation at a constant relaxation time, on r²SCAN's bands with spin–orbit coupling", "program": "The DFT code and BoltzTraP2 26.3.1", "known_error": "In our only tests with gaps over 1 eV in r²SCAN, on three oxides and TiCoSb, whose gaps reach 2.2 eV, it fell short of all 14 measured coefficients, typically by a third."}, "notes": ["BoltzTraP2 interpolated the bands from 208 k-points that symmetry leaves distinct, and misses further points near the edges by about 1 meV.", "Each mass is that of one parabolic band with as many electrons and the same conductivity or Seebeck coefficient.", "While one sign of carrier conducts, the coefficient depends on how the relaxation time changes with energy, and not on its length. The second set of values has scattering in proportion to the density of states, which in doped crystals missed measurements by more, nearly always falling short, and sometimes had the wrong sign.", "The highest power factor is sought among the dopings of 10¹⁷ to 10²¹ per cm³ that give the coefficient the carriers' own sign, and leave the Fermi level within 0.5 eV of the gap.", "Doping only moves the Fermi level in the static crystal's bands, which is crude at 10²¹ per cm³. Phonon drag and polarons are left out, and whether the crystal can be so doped or so heated isn't calculated.", "The remaining notes are on the crystal's structure and ground state.", "A measured crystal that otherwise matches it is reported with a distortion to a lower symmetry, which the calculated one lacks.", "In a wide-gap oxide of Ti, V, Nb, Ta, Mo or W, the gap in r²SCAN is typically 0 to 15% below the measured edge of absorption, by our tests."], "caution": "Some of these results are doubtful; see the notes after them.", "structure": {"cell": {"a": 11.194, "b": 7.56, "c": 7.785}, "sites": [["La", "4a", 0, 0, 0], ["La", "8g", 0.2257, 0.3004, 0.25], ["Nb", "4b", 0, 0.5, 0], ["O", "4c", 0, 0.435, 0.25], ["O", "8g", 0.1301, 0.0254, 0.25], ["O", "16h", 0.1244, 0.3149, 0.534]], "relaxed_in": "r²SCAN", "starting_structure": "a calculated one from the Materials Project"}, "values": {"net_doping_per_cm3": [1e+18, 1e+19, 1e+20, 1e+21], "seebeck_coefficient_microvolt_per_K": {"300 K": [-672, -474, -276, -84], "600 K": [-727, -528, -330, -132], "900 K": [-760, -561, -363, -166]}, "seebeck_coefficient_with_scattering_by_density_of_states_microvolt_per_K": {"300 K": [-654, -456, -263, -91], "600 K": [-732, -533, -336, -144], "900 K": [-763, -565, -366, -167]}, "seebeck_coefficient_by_axis_microvolt_per_K": {"a": {"300 K": [-640, -442, -242, -26], "600 K": [-670, -472, -272, -55], "900 K": [-695, -497, -298, -94]}, "b": {"300 K": [-652, -453, -252, -33], "600 K": [-677, -478, -278, -60], "900 K": [-698, -500, -300, -94]}, "c": {"300 K": [-676, -478, -280, -91], "600 K": [-733, -535, -336, -138], "900 K": [-765, -567, -368, -170]}}, "conductivity_over_relaxation_time_1e18_per_ohm_m_s": {"300 K": [0.014, 0.14, 1.4, 13], "600 K": [0.013, 0.13, 1.3, 12], "900 K": [0.012, 0.12, 1.2, 11]}, "conductivity_over_relaxation_time_by_axis_1e18_per_ohm_m_s": {"a": {"300 K": [0.004, 0.04, 0.39, 2.4], "600 K": [0.0025, 0.025, 0.24, 1.6], "900 K": [0.0018, 0.018, 0.17, 1.2]}, "b": {"300 K": [0.0022, 0.022, 0.21, 1.5], "600 K": [0.0015, 0.015, 0.14, 0.97], "900 K": [0.0011, 0.011, 0.1, 0.73]}, "c": {"300 K": [0.037, 0.37, 3.7, 35], "600 K": [0.035, 0.35, 3.5, 33], "900 K": [0.033, 0.33, 3.3, 32]}}, "fermi_level_above_the_conduction_band_bottom_eV": {"300 K": [-0.14, -0.08, -0.02, 0.08], "600 K": [-0.33, -0.21, -0.09, 0.06], "900 K": [-0.53, -0.35, -0.17, 0.04]}, "conductivity_mass_in_electron_masses": {"300 K": [2.0, 2.0, 2.0, 2.2], "600 K": [2.2, 2.2, 2.2, 2.4], "900 K": [2.3, 2.3, 2.4, 2.5]}, "seebeck_mass_in_electron_masses": {"300 K": [4.0, 4.0, 3.9, 3.0], "600 K": [3.0, 3.0, 3.0, 2.6], "900 K": [2.6, 2.6, 2.6, 2.4]}, "highest_power_factor_over_relaxation_time_1e10_W_per_m_K2_s": {"300 K": 14, "600 K": 23, "900 K": 31}, "doping_at_that_power_factor_per_cm3": {"300 K": 3e+20, "600 K": 6e+20, "900 K": 9e+20}, "seebeck_coefficient_at_that_power_factor_microvolt_per_K": {"300 K": -174, "600 K": -178, "900 K": -178}, "gap_of_these_bands_eV": 3.34}, "ground_state": {"method": "r²SCAN", "program": "dft", "energy_above_hull_meV_per_atom": 0, "magnetic_order": "none"}, "notes_on_the_results": {"notes": ["The bands have a gap of 3.34 eV, against a gap of 3.35 eV without spin–orbit coupling. r²SCAN puts empty f bands too low and filled ones too high, so these results would be unreliable if the narrow f bands of La lay near a band edge, which this calculation doesn't tell.", "Within 0.3 eV of their bottom, the conduction bands have minima at Γ (one valley) and at Γ (one valley, 0.26 eV higher).", "The values without an axis are for grains of all orientations side by side. It can conduct under 5% as well along a and along b as it does at best, so the coefficient there is of little use."]}, "run_times": {"this_property": ["r²SCAN+SOC single point with band energies, 3 runs (22 atoms, 36 k-points): from 89 s (bands at 32 k-points) to 6.5 min (bands at 156 k-points) on 16 vCPUs (AMD EPYC), summing to 11 min.", "BoltzTraP2, band interpolation and Boltzmann transport (22 atoms, 24 bands, 208 irreducible k-points): 7 s on 4 vCPUs (AMD EPYC).", "BoltzTraP2, band interpolation and search for valleys (22 atoms, 24 bands, 208 irreducible k-points): 3 s on 4 vCPUs (AMD EPYC).", "Together these used 3.0 vCPU-hours."]}}